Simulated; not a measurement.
{"reaction": "[HfCl₂(OH)₄]²⁻ + Cl⁻ + H⁺ ⇌ [HfCl₃(OH)₃]²⁻ + H₂O", "what": "Exchange of hydroxide, oxide or water for Cl⁻, and a proton, to give Hf(IV) with 3 × chloride, at a net charge of −2", "ligand": {"name": "chloride", "as_a_neutral_molecule": "HCl", "SMILES_without_its_movable_protons,_and_with_its_donors_numbered": "[Cl-:1]"}, "about": "An equilibrium in water at 25 °C and infinite dilution, of the sort that decides what wet etches, cleans and polishes dissolve and keep in solution. A complex here has one central atom, and is given in its lowest form found, with whatever number of bound waters that has. Ions and ligands are crossed to fill series, so many of these species would really precipitate, polymerise or react further, or form too slowly to be seen, and none of that is considered.", "series": ["Exchange of hydroxide, oxide or water for Cl⁻, and a proton, to give M(IV) with 3 × chloride, at a net charge of −2", "Exchange of hydroxide, oxide or water for L, with a charge of −1, and a proton, to give Hf(IV) with 3 × L, at a net charge of −2", "Exchange of hydroxide, oxide or water for Cl⁻, and a proton, to give Hf(IV) with n × chloride, at a net charge of −2", "Exchange of hydroxide, oxide or water for Cl⁻, and a proton, to give Hf(IV) with 3 × chloride, at a net charge of q"], "method": {"solvent": "There are two models of the water, both inside a continuum. The fuller one gives each solute 12 explicit outer waters, beyond any that are bound to its centre. The other has no outer waters. The continuum has no hydrogen bonds, and hydrates small or highly charged ions too weakly, so without outer waters a reaction that neutralises charge is often too favourable by many powers of ten.", "structures": "The learned potential OrbMol-v2, with a cheap continuum and corrections from DFT, searched the number of bound waters, the donors, the protons' places, the shape and the conformation. The lowest forms were then relaxed in B3LYP-D4 by PySCF, in C-PCM water with SMD's radii, with def2-SVP on H to F, def2-TZVP on heavier atoms (less the main groups' f functions), and diffuse functions on N, chalcogens and halogens. They were ranked by their free energy in ωB97M-V, the main method, less 8 kJ/mol for each bound water, which is our estimate of its gain from outer waters. The lowest was given outer waters, as were any close second and any likely form with one or two more bound waters, which may last only among outer ones. The lowest of those was then taken, by that method and the potential's vibrations, or by DFT's own where those were in doubt. It's used in every method. The model with no outer waters uses the form from which that cluster was begun, which needn't be its own lowest. Except under its clusters, a species is described below as it is with no outer waters.", "outer_waters": "The learned potential searched about 250 arrangements of the outer waters on that form, and B3LYP-D4 relaxed the whole of the likeliest cluster in which the solute keeps its protons and ligands. Its vibrations are from one-sided differences of DFT's forces, less the potential's estimate of their anharmonic error. A solute X has the chemical potential of X(H₂O)₁₂, less that of (H₂O)₁₂ at a twelfth of the liquid's concentration. One minimum so stands for the liquid's many arrangements. Bound waters may come off as it relaxes, which leaves more than 12 outer ones, and those further ones are subtracted at water's own chemical potential. The solute's conformation isn't searched again among the waters, so it may keep an inner hydrogen bond that they would really open. A free ligand, or an ion with only water's ligands, usually has the mean of two or three independent searches. Any CCSD(T) value with outer waters is ωB97M-V's, plus what CCSD(T) changes in the reaction without them, in which each proton is for this counted as H₃O⁺ less H₂O. There is none if a species has another form among the waters.", "free_energies": "All methods share the terms for nuclear motion: a rigid rotor with B3LYP-D4's unscaled harmonic vibrations, from differences of its forces, with Grimme's free-rotor entropy for modes under about 100 cm⁻¹. Small imaginary wavenumbers, which waters' nearly free turns often give, count as real. The terms include the spin's multiplicity and the symmetry number, which for a complex and its clusters is that of its donors on the nearest ideal polyhedron, halved if it's chiral and its ligand isn't. A linear complex has the whole molecule's, if that is larger. Other forms, conformers and orbital degeneracy aren't counted. Solutes are at 1 mol/L, and water is the pure liquid.", "stand_ins": "So it searched again, with a closed-shell element standing in for the centre, for the forms and outer waters of [HfCl₂(OH)₄]²⁻, and for the forms and outer waters of [HfCl₃(OH)₃]²⁻. DFT relaxed both results with the real element, and the second was taken if it was clearly lower or a new form.", "energies": "Final energies are single points by PySCF, in the def2-TZVPD basis with density fitting, in SMD's continuum of water at 25 °C, with SMD18's radii for Br and I and at least 2 Å for each metal. Elements past Kr have def2's scalar-relativistic core potentials, and there is no other relativity, no spin–orbit coupling and no counterpoise correction. The second continuum is C-PCM, with 1.2 times the van der Waals radii (1.32 Å for H, and at least 2.4 Å for metals) and no surface tensions. The values in a vacuum are on the same structures. There most ions with two or more negative charges don't bind their last electrons, which only the basis holds in. CCSD(T) is a composite estimate of its basis limit in a vacuum, with ωB97M-V's solvation energy added: Hartree–Fock in quadruple zeta, MP2's correlation extrapolated from triple and quadruple zeta (both by PySCF), and Psi4's DLPNO-CCSD(T) less its local MP2 in triple zeta, with its normal cut-offs, but for a tight one on pairs and looser ones on triples. The bases are jun-cc-pV(n+d)Z for H, B to F and Al to Cl, cc-pwCVnZ for the d block, and aug-cc-pwCVnZ less its highest diffuse shell for the heavier p block, with core potentials from Cu on. The d block's outer cores and the heavier p block's d shells are correlated, and other cores are frozen. On 14 small reactions of ours, the local approximation was 0.014 eV (0.6% of their mean size) from canonical CCSD(T) on average, and at most 0.04 eV (3%), and bound every complex a little too weakly.", "water": "With outer waters, a water molecule's chemical potential is the step from (H₂O)₁₂ to (H₂O)₁₃, by the means of about 16 searches of each. Without them, it's that of one molecule in the continuum, at 55.34 mol/L.", "protons": "With outer waters, the proton's chemical potential is calculated, as the step from (H₂O)₁₂ to H⁺(H₂O)₁₂. Without them it isn't calculated: its hydration free energy is −1112.5 kJ/mol, which Tissandier and colleagues derived from measurements (as given by Kelly, Cramer and Truhlar, J. Phys. Chem. B 111, 408).", "properties": "Charges, spins and Wiberg's bond orders are of ωB97M-V's orbitals in SMD, in intrinsic atomic orbitals that are built on the free atoms' Hartree–Fock orbitals. The frontier levels are that calculation's too, where the lowest empty one is often a diffuse state, and the dipole is about the centre of mass.", "tests": "Of 464 species that were searched again with twice the starts, 13 came out over 14 kJ/mol lower with outer waters, which is 2.5 powers of ten in a constant, and 13 as much higher. The largest fall was 25 kJ/mol. Of 925 searches of outer waters on ions that had several, 1 ended over 25 kJ/mol above their middle one, or the lower of two. Such a stray is left out, but wouldn't be noticed in a complex with a ligand, which nearly always has only one. In 189 reactions with no outer waters, ωB97M-V/def2-QZVPPD was 2.9 kJ/mol from the main method on average (4.2% of their free energies' mean size). In 189 reactions with no outer waters, ωB97M-V by Psi4 was 0.9 kJ/mol from the main method on average (1.3% of their free energies' mean size).", "runs": "The runs below include those on rival forms, whose warnings needn't apply to the forms that are used."}, "results": [{"model": "with 12 outer waters", "equation": "[HfCl₂(OH)₄]²⁻ + Cl⁻ + H⁺ ⇌ [HfCl₃(OH)₃]²⁻ + H₂O", "known_error": "We found too few measured constants of this sort to check it. As a rough guide, this is the check of our binding constants. Against 553 binding constants that were measured, or follow from measured constants, ωB97M-V's values with 12 outer waters were 2.5 powers of ten off on average (50% of their mean size), with a mean error of +1.8.", "scatter": "Independent searches of one solute's outer waters scatter by about 6 kJ/mol, which here is a standard deviation of about 1.5 in the value.", "log₁₀ K of exchange": {"ωB97M-V": 2.6, "PBE0-D3(BJ)": 1.8, "r²SCAN-D4": 1.5, "CCSD(T)": 4.0}, "agreement": "The 4 methods agree in sign, and span 2.5, or 96% of ωB97M-V's value. They share the structures and the model of the water, whose errors aren't in that spread."}, {"model": "with no outer waters", "equation": "[HfCl₂(OH)₄]²⁻ + Cl⁻ + H⁺ ⇌ [HfCl₃(OH)₃]²⁻ + H₂O", "known_error": "We found too few measured constants of this sort to check it. As a rough guide, this is the check of our binding constants. Against 553 binding constants that were measured, or follow from measured constants, ωB97M-V's values with no outer waters were 9.3 powers of ten off on average (185% of their mean size), with a mean error of +9.3.", "log₁₀ K of exchange": {"ωB97M-V": 9.4, "PBE0-D3(BJ)": 12.8, "r²SCAN-D4": 11.3, "LC-ωPBE-D3(BJ)": 12.9, "CCSD(T)": 12.5}, "agreement": "The 5 methods agree in sign, and span 3.5, or 37% of ωB97M-V's value. They share the structures and the model of the water, whose errors aren't in that spread.", "in_another_continuum": {"ωB97M-V in C-PCM": 7.3}}], "free_energy's_parts_kJ_per_mol": {"ωB97M-V energy in a vacuum": -1498.7, "ωB97M-V SMD solvation": 283.6, "the protons' cited hydration": 1112.5, "B3LYP-D4 nuclear motion, with spin and symmetry": 48.8, "total with no outer waters": -53.8, "ωB97M-V change to the model with outer waters": 39.0, "total with 12 outer waters": -14.8}, "species": [{"species": "[HfCl₂(OH)₄]²⁻", "spin": "singlet", "coordination_number": 6, "shape": "octahedral", "opposite_each_other": ["Cl and OH", "Cl and OH", "OH and OH"], "bonds_to_the_centre": [{"donor": "Cl", "B3LYP-D4_lengths_Å": [2.653, 2.655], "ωB97M-V_bond_orders": [0.51, 0.51]}, {"donor": "OH", "B3LYP-D4_lengths_Å": [2.048, 2.053, 2.068, 2.072], "ωB97M-V_bond_orders": [0.75, 0.73, 0.71, 0.7]}], "ωB97M-V_charges_e": {"Hf": 1.5, "Cl, on average": -0.66, "OH, on average": -0.55}, "most_positive_proton": {"on": "O", "ωB97M-V_charge_e": 0.383, "B3LYP-D4_bond_length_Å": 0.967}, "ωB97M-V_levels_eV": {"highest filled": -9.461, "lowest empty": 0.772}, "ωB97M-V_dipole_D": 2.18, "ωB97M-V_SMD_solvation_energy_kJ_per_mol": -800.7, "CCSD_T1_diagnostic": 0.0146, "B3LYP-D4_zero_point_energy_kJ_per_mol": 131.5, "symmetry_number": 2, "searched": {"relaxations by the learned potential": 528, "constitutions ranked by DFT": 23, "forms that DFT began to relax": 12}, "its_clusters_with_outer_waters": [{"hydrogen_bonds_given_to_the_outer_waters": 3, "hydrogen_bonds_taken_from_them": 10, "ωB97M-V_charge_on_them_e": -0.49, "B3LYP-D4_bonds_to_the_centre_Å": {"Cl": [2.678, 2.746], "OH": [2.025, 2.045, 2.05, 2.073]}, "ωB97M-V_chemical_potential_less_that_with_no_outer_waters_kJ_per_mol": -20.7}]}, {"species": "Cl⁻", "spin": "singlet", "ωB97M-V_most_negative_donor's_charge_e": -1.0, "ωB97M-V_levels_eV": {"highest filled": -8.9, "lowest empty": 2.17}, "ωB97M-V_dipole_D": 0.0, "ωB97M-V_SMD_solvation_energy_kJ_per_mol": -269.7, "CCSD_T1_diagnostic": 0.0066, "B3LYP-D4_zero_point_energy_kJ_per_mol": 0.0, "symmetry_number": 1, "its_clusters_with_outer_waters": [{"hydrogen_bonds_given_to_the_outer_waters": 0, "hydrogen_bonds_taken_from_them": 4, "ωB97M-V_charge_on_them_e": -0.25, "ωB97M-V_chemical_potential_less_that_with_no_outer_waters_kJ_per_mol": -32.2}, {"hydrogen_bonds_given_to_the_outer_waters": 0, "hydrogen_bonds_taken_from_them": 4, "ωB97M-V_charge_on_them_e": -0.27, "ωB97M-V_chemical_potential_less_that_with_no_outer_waters_kJ_per_mol": -30.5}, {"hydrogen_bonds_given_to_the_outer_waters": 0, "hydrogen_bonds_taken_from_them": 4, "ωB97M-V_charge_on_them_e": -0.26, "ωB97M-V_chemical_potential_less_that_with_no_outer_waters_kJ_per_mol": -31.9}]}, {"species": "[HfCl₃(OH)₃]²⁻", "spin": "singlet", "coordination_number": 6, "shape": "octahedral", "opposite_each_other": ["Cl and OH", "Cl and OH", "Cl and OH"], "bonds_to_the_centre": [{"donor": "Cl", "B3LYP-D4_lengths_Å": [2.604, 2.605, 2.606], "ωB97M-V_bond_orders": [0.57, 0.56, 0.56]}, {"donor": "OH", "B3LYP-D4_lengths_Å": [2.036, 2.036, 2.037], "ωB97M-V_bond_orders": [0.77, 0.77, 0.77]}], "ωB97M-V_charges_e": {"Hf": 1.42, "Cl, on average": -0.63, "OH, on average": -0.51}, "most_positive_proton": {"on": "O", "ωB97M-V_charge_e": 0.385, "B3LYP-D4_bond_length_Å": 0.967}, "ωB97M-V_levels_eV": {"highest filled": -9.527, "lowest empty": 0.725}, "ωB97M-V_dipole_D": 1.88, "ωB97M-V_SMD_solvation_energy_kJ_per_mol": -755.9, "CCSD_T1_diagnostic": 0.0139, "B3LYP-D4_zero_point_energy_kJ_per_mol": 103.1, "symmetry_number": 3, "searched": {"relaxations by the learned potential": 704, "constitutions ranked by DFT": 23, "forms that DFT began to relax": 17}, "B3LYP-D4_harmonic_wavenumbers_cm⁻¹": "84 90 101 124 133 135 172 174 193 216 218 239 254 259 282 455 457 513 545 548 556 3827 3828 3829", "B3LYP-D4_atoms_Å": "Hf 0.000 0.000 0.000; Cl -1.787 1.029 -1.593; Cl -1.893 -1.433 1.072; Cl -0.562 1.872 1.720; O 1.341 1.149 -1.016; O 1.408 -0.604 1.341; O 0.334 -1.609 -1.201; H 1.567 -0.083 2.141; H -0.160 -2.429 -1.061; H 1.046 1.682 -1.767", "its_clusters_with_outer_waters": [{"hydrogen_bonds_given_to_the_outer_waters": 3, "hydrogen_bonds_taken_from_them": 8, "ωB97M-V_charge_on_them_e": -0.36, "B3LYP-D4_bonds_to_the_centre_Å": {"Cl": [2.553, 2.613, 2.659], "OH": [2.013, 2.038, 2.055]}, "ωB97M-V_chemical_potential_less_that_with_no_outer_waters_kJ_per_mol": -15.3}], "the_first_cluster's_B3LYP-D4_atoms_Å": "Hf 0.000 0.000 0.000; Cl -2.207 0.448 -1.325; Cl -1.525 -1.639 1.435; Cl -0.618 1.884 1.608; O 0.993 1.202 -1.274; O 1.602 -0.451 1.176; O 0.364 -1.612 -1.221; H 1.663 -0.223 2.129; H -0.073 -2.466 -1.056; H 0.757 1.274 -2.227; O 2.218 -3.122 1.790; H 1.948 -3.726 1.063; H 2.010 -2.217 1.460; O 0.429 1.238 -4.017; H 0.314 0.255 -4.081; H 1.250 1.425 -4.496; O 1.682 -0.183 3.984; H 2.578 -0.335 4.318; H 1.240 -1.066 4.039; O 2.600 -2.571 -4.477; H 2.797 -2.579 -3.505; H 2.630 -3.502 -4.746; O -1.203 -4.014 -0.787; H -1.691 -3.593 -1.535; H -1.491 -3.515 0.001; O 0.086 -1.477 -3.898; H 0.209 -1.485 -2.910; H 0.900 -1.916 -4.236; O 4.057 -0.699 -0.060; H 4.071 0.138 -0.578; H 3.209 -0.624 0.443; O 2.821 -2.525 -1.762; H 3.421 -1.960 -1.218; H 1.926 -2.128 -1.582; O 1.575 -4.716 -0.443; H 0.634 -4.516 -0.631; H 2.081 -4.064 -0.975; O 0.423 -2.653 3.804; H 1.086 -2.981 3.146; H -0.309 -2.357 3.227; O -2.377 -2.493 -2.833; H -1.593 -2.327 -3.398; H -2.461 -1.653 -2.338; O 3.638 1.670 -1.472; H 2.656 1.542 -1.363; H 3.847 2.464 -0.958"}], "run_times": ["a search by a learned potential (OrbMol-v2, with a cheap continuum), with single points by B3LYP-D4 in C-PCM water in PySCF, 3 runs (3 to 17 atoms): 18 to 333 s each on 8 vCPUs (AMD EPYC).", "relaxation of the likeliest forms by B3LYP-D4 in C-PCM water, in PySCF, 4 runs (13 to 14 atoms): 223 to 330 s each on 8 vCPUs (AMD EPYC).", "a search by a learned potential (OrbMol-v2, with a cheap continuum), with single points and forces by B3LYP-D4 in C-PCM water in PySCF, 2 runs (16 to 17 atoms): 212 to 223 s each on 8 vCPUs (AMD EPYC).", "a search by a learned potential (OrbMol-v2, with a cheap continuum and a closed-shell stand-in for the centre), with single points and forces by B3LYP-D4 in C-PCM water in PySCF, 4 runs (14 to 17 atoms): 118 to 202 s each on 8 vCPUs (AMD EPYC, Intel Xeon).", "relaxation of the likeliest forms by B3LYP-D4 in C-PCM water, in PySCF (3 atoms): 17 s on 4 vCPUs (AMD EPYC).", "vibrations by B3LYP-D4 in C-PCM water, in PySCF (3 atoms): 5 s on 4 vCPUs (AMD EPYC).", "def2-TZVPD single points in PySCF, in four functionals in SMD water, and in ωB97M-V also in C-PCM and a vacuum, 8 runs (1 to 11 atoms): 9 to 269 s each on 4 vCPUs (AMD EPYC, Intel Xeon).", "vibrations by B3LYP-D4 in C-PCM water, in PySCF, 2 runs (10 to 11 atoms): 115 to 156 s each on 16 vCPUs (AMD EPYC, Intel Xeon).", "a search for forms with more bound waters by a learned potential (OrbMol-v2, with a cheap continuum), with single points by B3LYP-D4 in C-PCM water in PySCF, 2 runs (16 to 17 atoms): 49 to 59 s each on 8 vCPUs (AMD EPYC, Intel Xeon).", "a search of outer waters by a learned potential (OrbMol-v2, with a cheap continuum), 5 runs (37 to 47 atoms): 419 to 909 s each on 32 vCPUs (AMD EPYC).", "relaxation with outer waters by B3LYP-D4 in C-PCM water, in PySCF, 7 runs (37 to 47 atoms): 310 to 1,009 s each on 16 vCPUs (AMD EPYC, Intel Xeon).", "a search of outer waters by a learned potential (OrbMol-v2, with a cheap continuum), with a closed-shell stand-in for the centre, 2 runs (46 to 47 atoms): 1,061 to 1,114 s each on 32 vCPUs (AMD EPYC).", "vibrations with outer waters by B3LYP-D4 in C-PCM water, in PySCF, 7 runs (37 to 47 atoms): 642 to 1,583 s each on 32 vCPUs (AMD EPYC, Intel Xeon).", "def2-TZVPD single points in PySCF, in three functionals in SMD water, 2 runs (46 to 47 atoms): 914 to 1,050 s each on 16 vCPUs (AMD EPYC, Intel Xeon).", "single point by B3LYP-D4 in C-PCM water, in PySCF (1 atoms): 11 s on 4 vCPUs (AMD EPYC).", "def2-TZVPD single points in PySCF, in three functionals in SMD water, 3 runs (37 atoms): 535 to 639 s each on 8 vCPUs (AMD EPYC, Intel Xeon)."]}